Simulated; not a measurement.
{"formula": "BaLaAuTe3", "space_group": "P2_1/m", "property": "Mössbauer parameters", "of": {"nucleus": "197Au"}, "method": {"name": "r²SCAN+rVV10", "program": "dft", "known_error": "Those of linear gold(I) were 11 to 38% too small, and those of square-planar gold(III) up to 1.9 mm/s off, most of all where the measured one is near zero."}, "notes": ["Spin–orbit coupling is left out, which can move the gradients at and beside Au and Te. In our tests it moved some heavy elements' by next to nothing, and Bi's in Bi₂Se₃ by over half.", "The remaining notes are on the crystal's structure and ground state.", "Without spin–orbit coupling, a narrow gap in r²SCAN+rVV10 of a compound of Sb, Te, Hg or Tl can be too wide as well as too narrow."], "caution": "The crystal's structure or ground state is in some doubt; see the notes after the results.", "structure": {"cell": {"a": 9.406, "b": 4.562, "c": 10.108, "beta": 103.81}, "sites": [["Ba", "2e", 0.1906, 0.25, 0.2484], ["La", "2e", 0.6793, 0.25, 0.1658], ["Au", "2e", 0.0938, 0.25, 0.5907], ["Te", "2e", 0.0919, 0.25, 0.8678], ["Te", "2e", 0.5628, 0.25, 0.8342], ["Te", "2e", 0.7664, 0.25, 0.4853]], "relaxed_in": "r²SCAN+rVV10", "starting_structure": "a calculated one from the Alexandria database"}, "values": {"sites": {"Au": {"isomer_shift_mm_per_s": null, "quadrupole_splitting_mm_per_s": 0.81, "Vzz_1e21_V_per_m2": 7.56, "asymmetry": 0.2, "Vzz_axis": "at 62° to its shortest bond (to Te)"}}}, "ground_state": {"method": "r²SCAN+rVV10", "program": "dft", "energy_above_hull_meV_per_atom": 41, "magnetic_order": "none"}, "notes_on_the_results": {"notes": ["The parameters are for atoms at rest. Velocities are for the γ ray of 77.3 keV. The splitting has the sign of eQVzz, for the ground level's tabulated quadrupole moment Q of +547 mb (Stone, IAEA, INDC(NDS)-0833, 2021).", "At Au the isomer shift comes out as −1.21 mm/s.", "By Löwdin's projections in the DFT code, Au's d orbitals hold 9.78 electrons, and dxy + dx²−y² − (dxz + dyz)/2 − dz² is −0.01, with z along the axis of Vzz. These counts move charge from anions to cations, so they compare only between sites with like neighbours, and to about 0.03 electron. A positive imbalance makes Vzz more positive, but uneven p orbitals, which aren't counted, often outweigh it.", "The isomer shift is against a source in Pt, from the density at the nucleus by a straight line that is fitted to the measured shifts of 12 sites. It misses those by nearly a fifth of their range, so the shift isn't given as a value.", "The remaining notes are on the crystal's structure and ground state.", "The crystal lies 41 meV per atom above another structure of this formula, one from OQMD in space group Pnma."]}, "run_times": {"this_property": ["r²SCAN+rVV10 single point with electric field gradients (12 atoms, 90 k-points): 51 s on 4 vCPUs (Intel Xeon).", "r²SCAN+rVV10 single point (12 atoms, 90 k-points): 20 s on 16 vCPUs (AMD EPYC).", "Together these used 8.7 vCPU-minutes."]}}